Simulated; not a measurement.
{"property": "adsorption energy", "adsorbate": "F", "adsorbate_name": "fluorine atom", "adsorbate_formula": "F", "surface": "bare Cu₂O(111)", "series": ["Adsorption of single atoms on bare Cu₂O(111), changing the element", "Adsorption of the radicals CH3, NH2, OH and F on bare Cu₂O(111), changing the element", "Adsorption of F on bare oxides, changing the oxide"], "definition": "The energy of the slab with one adsorbate, less those of the relaxed clean slab and the free adsorbate, so that a negative one means binding. It has no zero-point, thermal or spin–orbit term.", "method": "Plane-wave PAW DFT, with a dipole correction and Gaussian smearing of 0.01 eV, extrapolated to none. r²SCAN+rVV10 relaxed the slabs at a cutoff of 570 eV with the Γ point. rev-vdW-DF2, RPBE-D3 and HSE06-D3 are self-consistent single points on those structures, at 510 eV. D3 is the dftd3 library's, with zero damping for RPBE and Becke–Johnson damping for HSE06. The free adsorbate is in a box, at Γ. The DFT code's cutoffs are the middle of a smooth edge, and its single points have its search for lower electronic states. Its runs with the adsorbate are spin-polarised, with the total moment held. This state may have a partly filled band, so it and the clean slab also had single points with a Γ-centred 3×3 mesh. Those move its energy in r²SCAN+rVV10 only by 0.01 eV (0% of the first value), and the first mesh's values are kept.", "slab": "The slab was cut from the bulk crystal, with 4 trilayers, of which the lowest 2 are held. Its back is bare and relaxed. Its cell has 32 O and 64 Cu, and one adsorbate on one side, which is 0.81 per nm².", "search": "The learned potential PET-MAD with D3 proposed poses from 64 starts and 8 further moves. DFT took a few steps in 4 trials, and went on to relax 3. The search didn't look for reactions with the surface or for sites beneath it, which may lie lower. Starts were put in contact, so a barrier may lie between the gas and a structure here.", "known_errors": "Against 25 measured energies of small molecules on bare MgO, TiO₂ and ZnO, r²SCAN+rVV10 passed our check. It missed them by 0.12 eV on average (20% of their mean), always binding too strongly, and changes between like cases by 0.08 eV (23%). The other methods' errors in the energies were 9% in rev-vdW-DF2, 17% in RPBE-D3, 24% in HSE06-D3 and 19% in ωB97M-V. None of those adsorbates had F, so this case counts as unchecked. In 76 adsorptions of molecules on silicon and, less often, its oxide and nitride, mostly weak ones, the mean differences from our values corrected to CCSD(T) were 8% (0.05 eV) for r²SCAN+rVV10, 10% for rev-vdW-DF2, 12% for ωB97M-V, 15% for RPBE-D3 and 17% for HSE06-D3. In 70 random cases, two searches that were at least as thorough as this one differed by over 0.05 eV in five (by up to 1.2 eV, or about 50%), and in a sixth only one of them found a minimum with the molecule whole. So a lower structure is missed in a few per cent or more. In 25 cases, 1.3 to 2 times the area moved the energy by 0.02 eV on average (1%), and 0.19 at most. In 27 cases on nine crystalline faces, a slab half as thick again moved it by 0.01 eV on average (1%) and 0.08 at most, but on rutile TiO₂(110) the thickness moved it by up to 0.3 eV (12%).", "notes": ["This is the stoichiometric face, whose singly bonded Cu have sunk sideways, 1.6 Å from their sites, and move easily. A face without them may be more stable, and wasn't tried.", "The energies here count from a higher, metastable form."], "doubts": ["Some of these results are doubtful; see the notes after them."], "adsorption_energy_eV": {"r²SCAN+rVV10": -4.07, "rev-vdW-DF2": -4.06, "RPBE-D3": -3.7, "HSE06-D3": -3.51}, "the_same_from_half_of_F2_eV": {"r²SCAN+rVV10": -3.2, "rev-vdW-DF2": -2.88, "RPBE-D3": -2.73, "HSE06-D3": -2.74}, "in_r²SCAN+rVV10": {"geometry": {"about": "A bond here is a distance within 0.4 Å of the sum of two covalent radii, or 0.3 Å with H.", "binding": "It is bonded to 2 Cu of the surface.", "bonds_to_the_surface": {"adsorbate F to surface Cu (which had bonds to 1 O)": {"ang": [1.79], "bond_index_ICOBI": [0.34]}, "adsorbate F to surface Cu (which had bonds to 2 O)": {"ang": [2.2], "bond_index_ICOBI": [0.1]}}, "height_of_its_lowest_F_over_the_outermost_O_ang": 0.75, "largest_move_in_the_slab_but_for_H_ang": {"Cu": 1.03}, "shortest_distance_to_its_periodic_images_ang": 11.96}, "parts_of_the_energy_eV": {"straining_the_slab": 0.29, "joining_the_two_in_those_shapes": -4.36}, "rVV10's_term_within_the_whole_eV": -0.07, "bader_charges_e": {"net_on_the_adsorbate's_atoms": -0.71, "at_its_closest_bonds_before_and_after": {"surface Cu (which had bonds to 1 O)": [0.32, 0.61], "surface Cu (which had bonds to 2 O)": [0.63, 0.83]}}, "shift_of_the_vacuum_level_on_adsorption_eV": 0.4, "moments_muB": {"free_adsorbate": 1.0, "clean_slab": 0.0, "slab_with_the_adsorbate": 1.0, "of_which_on_the_adsorbate_by_hirshfeld": 0.03, "largest_on_an_atom_of_the_slab": {"Cu": 0.28}}, "vibrations": {"about": "Harmonic and unscaled. The slab is fixed but for atoms bonded to the adsorbate (unless 6.5 or more times as heavy as their partner), so some modes are partly the slab's. The zero-point change is with all of it fixed. The adsorbed list has only modes with over 12% of their kinetic energy on the adsorbate. Modes against the surface are rough, and those under 100 cm⁻¹ aren't listed.", "adsorbed_per_cm": [572], "change_of_zero_point_energy_on_adsorption_eV": 0.05}, "other_relaxed_structures": [{"binding": "It is bonded to 2 Cu of the surface.", "closest_bonds": ["adsorbate F to surface Cu (which had bonds to 1 O), 1.92 Å", "adsorbate F to surface Cu (which had bonds to 2 O), 2.13 Å"], "energy_from_the_same_zero_eV": -4.02}], "structure": {"about": "In Å, from the slab's nearest atom, with z along the outward normal.", "cell_ang": [[11.965, 0.0, 0.0], [-5.982, 10.362, 0.0], [0.0, 0.0, 26.0]], "adsorbate": ["F -0.35 -0.88 1.52"], "nearest_atoms_of_the_slab": ["Cu 0.00 0.00 0.00", "Cu -1.40 -2.31 0.22", "O 0.21 -3.08 -0.26", "Cu 1.82 -2.22 0.05", "O -3.07 -1.85 0.79", "Cu -3.16 -0.18 0.14", "O 0.21 0.66 -1.70", "Cu -1.45 2.39 0.35", "O 3.38 -1.56 0.66", "Cu -1.27 -0.24 -2.37"]}}, "orbital_levels_from_the_vacuum_eV": {"about": "A thin slab's edges differ from a thick crystal's, and may be those of either face. An empty level within 1.2 eV of the vacuum is left out.", "r²SCAN+rVV10": {"clean_slab_over_the_whole_zone": {"highest_filled": -5.16, "lowest_empty": -4.29}, "free_adsorbate": {"highest_filled": -10.74, "lowest_empty": -8.07}, "with_the_adsorbate_on_the_mesh": {"highest_filled": -5.51, "lowest_empty": -5.37, "shares_of_those_on_the_adsorbate": [0.0, 0.03]}}, "HSE06": {"clean_slab_over_the_whole_zone": {"highest_filled": -5.8, "lowest_empty": -3.76}, "free_adsorbate": {"highest_filled": -12.13, "lowest_empty": -7.11}, "with_the_adsorbate_on_the_mesh": {"highest_filled": -6.04, "lowest_empty": -5.25, "shares_of_those_on_the_adsorbate": [0.01, 0.05]}}}, "notes_on_the_results": {"doubts": ["With the adsorbate the slab has little or no gap in r²SCAN+rVV10, so the energy may depend more than usual on the cell, the mesh and the functional.", "An atom of the slab more than 5 Å from the adsorbate moved by 0.6 Å, so the value may depend on the size of the cell."]}, "runs_below": "They are those on the slab with its adsorbate, and any that ran out of memory. The references' had like inputs, and are left out with their warnings. The first steps were stopped after six on purpose, which the DFT code can call a failure.", "run_times": ["search for poses with the learned potential PET-MAD-S 1.6.0 and D3 (97 atoms): 517 s on 16 vCPUs (Intel Xeon).", "r²SCAN+rVV10 first steps from several poses in the DFT code (97 atoms): 664 s on 8 vCPUs (AMD EPYC).", "r²SCAN+rVV10 relaxation, 3 runs (97 atoms): 121 to 145 s each on 8 vCPUs (AMD EPYC).", "r²SCAN+rVV10 forces at displaced structures, for vibrations, in the DFT code (97 atoms): 899 s on 8 vCPUs (AMD EPYC).", "r²SCAN+rVV10 single point, 2 runs (97 atoms): 242 to 334 s each on 8 vCPUs (AMD EPYC).", "rev-vdW-DF2 and RPBE single points (97 atoms): 236 s on 8 vCPUs (AMD EPYC).", "HSE06 single point (97 atoms): 29 s on one H200.", "r²SCAN+rVV10 single point (97 atoms): 235 s on 32 vCPUs (AMD EPYC)."]}